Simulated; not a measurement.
{"formula": "Sn5AsSe4", "space_group": "I4/m", "property": "electric field gradients and quadrupole couplings", "method": {"name": "r²SCAN+rVV10", "program": "dft", "known_error": "In our tests on 74 crystals, 83 quadrupole couplings of various elements lay typically 10% from the measured ones, and within 25% four times in five, though small ones can be far off."}, "notes": ["The gradients are for atoms at rest. Vzz is the tensor's principal value of largest size. A coupling is the size of eQVzz/h, for the isotope's tabulated quadrupole moment Q (Stone, IAEA, INDC(NDS)-0833, 2021). A site's number counts its element's sites in the structure's order.", "Spin–orbit coupling is left out, which can move the gradients at and beside Sn. In our tests it moved some heavy elements' by next to nothing, and Bi's in Bi₂Se₃ by over half."], "caution": "Some of these results are doubtful; see the notes after them.", "values": {"sites": {"Sn1": {"Vzz_1e21_V_per_m2": -11.6, "asymmetry": 0.0}, "Sn2": {"Vzz_1e21_V_per_m2": -5.92, "asymmetry": 0.06}, "As": {"Vzz_1e21_V_per_m2": 4.27, "asymmetry": 0.0, "Vzz_axis": "along c (towards a neighbouring Sn)", "isotope": "75As", "quadrupole_coupling_size_MHz": 32.1, "highest_NQR_line_MHz": 16.1}, "Se": {"Vzz_1e21_V_per_m2": -1.28, "asymmetry": 0.83}}}, "structure": {"cell": {"a": 9.389, "c": 5.896}, "sites": [["Sn", "2a", 0, 0, 0], ["Sn", "8h", 0.2102, 0.4019, 0], ["As", "2b", 0, 0, 0.5], ["Se", "8h", 0.1016, 0.702, 0]], "relaxed_in": "r²SCAN+rVV10", "starting_structure": "a calculated one from the Alexandria database"}, "ground_state": {"method": "r²SCAN+rVV10", "program": "dft", "energy_above_hull_meV_per_atom": 50, "magnetic_order": "none"}, "notes_on_the_results": {"notes": ["By Löwdin's projections, As's p orbital along the axis of Vzz holds 1.20 electrons, and the two across it 1.24 each on average. These counts move charge from anions to cations, so they compare only between sites with like neighbours, and to about 0.03 electron. In our tests an imbalance of under 0.2 electron followed the gradient poorly.", "At Sn1, Sn2 and Se, a coarser mesh of k-points may change the gradient by up to a quarter, or by 0.04 × 10²¹ V/m² where it is small.", "Where the asymmetry is near 1, Vzz's sign and axis say little."]}, "run_times": {"this_property": ["r²SCAN+rVV10 single point with electric field gradients, 2 runs (10 atoms): 16 s (768 k-points) and 32 s (2,048 k-points) on 16 vCPUs (AMD EPYC).", "r²SCAN+rVV10 single point (10 atoms, 360 k-points): 13 s on 16 vCPUs (AMD EPYC).", "Together these used 16 vCPU-minutes."]}}